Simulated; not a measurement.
{"formula": "K2Pu2O7", "space_group": "C2/c", "property": "effective masses", "method": {"name": "r²SCAN without spin–orbit coupling or phonons, as the bare bands' conductivity masses, averaged over each edge's carriers at 300 K", "program": "The DFT code and BoltzTraP2 26.3.1"}, "notes": ["A carrier's mass is the harmonic mean over directions.", "The distance to the next band is the least at one k-point, among the states within 0.1 eV of the edge.", "A density-of-states mass is that of one band with both spins which would hold as many carriers.", "The moments are held in their order, which a real crystal may have lost at 300 K. Another order, even of nearly the same energy, can halve or double a heavy mass.", "In reality an actinide's 5f bands are much changed by spin–orbit coupling and by correlation, which are left out, so the figures for any edge that is made of them are only a rough guide.", "Coordinates of k are in the reciprocal axes of the conventional cell.", "The remaining notes are on the crystal's structure and ground state.", "A partly filled 5f shell has several states in r²SCAN, and a calculation can end in one that is up to 0.1 eV per atom above the lowest, with another gap and another ranking of the magnetic orders. An order of the 5f electrons can distort a crystal far more here than it really does: in our tests it strained a cubic one by 3.5%.", "r²SCAN puts the filled 5f levels of plutonium too high and the empty ones too low, so the real gap may be much wider than r²SCAN's, as it was by 1.5 to 2 eV in our tests of three dioxides.", "r²SCAN can choose the wrong magnetic order, or give one to a crystal that really has none."], "caution": "Some of these results are doubtful; see the notes after them.", "values": {"electron_mass_mₑ": 4.2, "electron_masses_by_direction_mₑ": {"along c": 1.6, "normal to the bc plane": 17, "along b": 29}, "electron_density_of_states_mass_mₑ": 5.4, "effective_density_of_conduction_states_at_300_K_per_cm3": 3.1e+20, "conduction_bottom_at": "zone-boundary point k = (0.5, 0.5, 0)", "distance_to_the_next_conduction_band_of_its_spin_eV": 0.12, "distance_to_the_conduction_bottom_of_the_other_spin_eV": 0.76, "hole_mass_mₑ": 3.1, "hole_masses_by_direction_mₑ": {"at 8° from [10−1]": 1.8, "at 26° from [101]": 4.2, "along b": 6.1}, "hole_density_of_states_mass_mₑ": 2.9, "effective_density_of_valence_states_at_300_K_per_cm3": 1.3e+20, "valence_top_at": "near k = (0.62, 0.01, −0.52)", "distance_to_the_next_valence_band_of_its_spin_eV": 0.0, "distance_to_the_valence_top_of_the_other_spin_eV": 1.0}, "structure": {"cell": {"a": 13.639, "b": 8.091, "c": 8.085, "beta": 125.67}, "sites": [["K", "4a", 0, 0, 0], ["K", "4c", 0.25, 0.25, 0], ["Pu", "4b", 0, 0.5, 0], ["Pu", "4d", 0.25, 0.25, 0.5], ["O", "4e", 0, 0.5787, 0.25], ["O", "8f", 0.1203, 0.3338, 0.1604], ["O", "8f", 0.1364, 0.319, 0.5849], ["O", "8f", 0.168, 0.0541, 0.4137]], "relaxed_in": "r²SCAN", "starting_structure": "a calculated one from the Alexandria database"}, "ground_state": {"method": "r²SCAN", "program": "dft", "energy_above_hull_meV_per_atom": 40, "magnetic_order": "ferromagnetic", "kind_of_order_is_decided_in_this_method": false}, "notes_on_the_results": {"notes": ["HSE06 puts the conduction bottom at Γ, so the electrons' masses may differ from these.", "HSE06 puts the valence top near k = (0.67, 0, −0.67), so the holes' masses may differ from these.", "The gap of these bands, 0.54 eV, is well under HSE06's, 2.03, so their edges may be other states than the real ones, or have other shapes.", "The remaining notes are on the crystal's structure and ground state.", "The crystal's relaxation began in space group Imma with 22 atoms in the primitive cell, and didn't keep that symmetry.", "The crystal lies 40 meV per atom above another structure of this formula, one built by analogy with a form of K₂U₂O₇, in space group P-1.", "The ground state's moments on plutonium are the spins alone, without the orbital moments that spin–orbit coupling brings. The real moments on plutonium, and their order, may be quite different, or they may vanish.", "The magnetic order is undecided, since an order that lay near or below parallel spins in rougher runs has no final run on this structure."], "on_the_method": {"known_error": "We have no test on magnets or on bands as narrow as its electrons' and holes', whose masses depend strongly on the functional, and whose real carriers often hop as small polarons."}}, "run_times": {"this_property": ["r²SCAN single point with band energies, 6 runs (22 atoms, 5×5×5 k-mesh, spin-polarised): from 1.8 min (bands at 1 k-point) to 4.8 min (bands at 281 k-points) on 16 vCPUs (AMD EPYC), summing to 20 min.", "BoltzTraP2, band interpolation and Boltzmann transport (22 atoms, 10 bands, 544 irreducible k-points): 7 s on 4 vCPUs (Intel Xeon).", "Together these used 5.5 vCPU-hours."]}}